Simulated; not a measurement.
{"material": "amorphous Nb₀.₅Y₀.₅O₁.₇₁N₀.₁₉ on AlGaAs₂", "family": "amorphous insulators on silicon, germanium and other cubic channels", "design": {"channel": "AlGaAs2", "host": "Y", "guest": "Nb", "share": 0.5, "nitrogen": 0.1}, "what": "one periodic stack of amorphous Nb₀.₅Y₀.₅O₁.₇₁N₀.₁₉ and AlGaAs₂(001), with two interfaces", "formula": "Al24Ga24Nb22Y22As40N10O85", "method": "A stack is periodic, with two abrupt interfaces on AlGaAs₂(001), and has no native oxide, interlayer, hydrogen or fixed charge. Both of the channel's faces end in Al and Ga. The insulator has just enough extra anions to take the electrons of the faces' cut bonds. The channel is an unstrained, ordered cell of eight atoms, and not a random alloy. The insulator was melted and quenched between the faces by the learned potential PET-MAD, with every mass set to 25 u, under restraints that keep the channel whole, its back bonds free of anions, the anions apart and the film unpolarised. Then r²SCAN relaxed it for up to about eight steps at one k-point, with the channel's inner planes held, and lined up the two sides by the potentials at their atoms. The insulator's edges are medians over 6 cells of the glass alone, which PET-MAD quenched and r²SCAN relaxed. They are from PBE0 with 1/ε∞ of exact exchange, in one snapshot of PET-MAD's zero-point and 300 K vibrations. The channel's edges are HSE06's at r²SCAN's lattice, with the valence edge raised as spin–orbit coupling raises r²SCAN's. The code is our DFT code, but for the channel's lattice and spin–orbit shift and the glass's ε∞, which are VASP's.", "check_against_measurements": {"summary": "This method failed its check, against internal photoemission from one group on 12 channels and photoemission from seven groups on silicon. Between channels, a change in the insulator's conduction edge over the channel's valence edge was 0.68 eV off (root mean square), where 0.5 was allowed and predicting no change gives 0.70. A change of insulator was 0.69 eV off for electrons, against 0.64, and 0.87 for holes, against 0.92. Without silica, both were about twice as far off as predicting no change. Against internal photoemission, the conduction edges of insulators other than silica lay 0.5 eV too low on silicon, on average, and 0.5 eV too high on germanium. Barriers for holes were 0.7 eV too high on average, and Al₂O₃'s and HfO₂'s on silicon 0.9 to 2.3 eV too high. Nine of the alloy channels weren't compared, SiGe among them. The channel's gap, which the barrier for electrons subtracts, is unchecked, as are the density, the permittivity and the bonds.", "properties": {}}, "caveats": ["The potential feels no long-range field, and it sets where the ions near the interface end up, and so the interface's dipole. Melting eight pairs again in r²SCAN moved their mean barriers by up to 0.7 eV, and the standard errors leave that out.", "A stack has a gap if r²SCAN gives it over 0.3 eV at its one k-point. The others are averaged in, and the mean is unsound if they are the majority.", "By our own rule, a cell is partly crystallised if its cations' strongest Bragg peak is over half a perfect crystal's. Glassy ones have 0.15 to 0.4 of it, and some lie between.", "The hybrid's gaps of these glasses can miss those of real films by about 2 eV either way. Silica's is 9.9 eV against a measured 8.9 (Afanas'ev and Stesmans, 2000)."], "this_stack": {"electron_barrier_ev": 0.222, "hole_barrier_ev": 2.642, "r2scan_gap_at_one_k_point_ev": 1.511}, "mean_of_all_stacks": {"electron_barrier_ev": 0.143, "hole_barrier_ev": 2.723, "percent_with_a_gap": 100.0}, "partly_crystallised": false, "strongest_bragg_peak_of_the_cations": 0.189, "mean_atom_of_the_channel_faces": {"bonds_to_insulator_anions": 2.0, "bonds_to_insulator_cations": 0.062, "bonds_along_the_face": 0.0, "share_with_under_four_bonds": 0.062}, "largest_force_left_ev_angstrom": 0.092, "quench_ps": 14.1, "structure_from_learned_potential": {"lattice_angstrom": [[11.347, 0.0, 0.0], [0.0, 11.347, 0.0], [0.0, 0.0, 31.705]], "sites_fractional": [["Al", 0.0274, 0.0314, 0.4453], ["Ga", 0.2542, 0.2302, 0.4447], ["Al", 0.032, 0.5436, 0.4432], ["Ga", 0.2305, 0.7764, 0.4386], ["Al", 0.531, 0.0357, 0.4565], ["Ga", 0.7269, 0.2529, 0.4515], ["Al", 0.4901, 0.5306, 0.4533], ["Ga", 0.7182, 0.7106, 0.4569], ["As", 0.1361, 0.3813, 0.4057], ["As", 0.3918, 0.1208, 0.4014], ["As", 0.1087, 0.8913, 0.3941], ["As", 0.3749, 0.6459, 0.4027], ["As", 0.6096, 0.3864, 0.4069], ["As", 0.8746, 0.1413, 0.4069], ["As", 0.6296, 0.8771, 0.4122], ["As", 0.868, 0.6265, 0.404], ["Al", 0.0027, 0.256, 0.3597], ["Ga", 0.2567, 0.0059, 0.3561], ["Al", 0.9913, 0.7466, 0.3563], ["Ga", 0.2568, 0.5061, 0.3586], ["Al", 0.5043, 0.2555, 0.358], ["Ga", 0.7545, 0.0006, 0.3626], ["Al", 0.5089, 0.762, 0.3598], ["Ga", 0.7461, 0.4964, 0.3595], ["As", 0.1246, 0.125, 0.3132], ["As", 0.3754, 0.375, 0.3132], ["As", 0.1246, 0.625, 0.3132], ["As", 0.3754, 0.875, 0.3132], ["As", 0.6246, 0.125, 0.3132], ["As", 0.8754, 0.375, 0.3132], ["As", 0.6246, 0.625, 0.3132], ["As", 0.8754, 0.875, 0.3132], ["Al", 0.0, 0.0, 0.2684], ["Ga", 0.25, 0.25, 0.2684], ["Al", 0.0, 0.5, 0.2684], ["Ga", 0.25, 0.75, 0.2684], ["Al", 0.5, 0.0, 0.2684], ["Ga", 0.75, 0.25, 0.2684], ["Al", 0.5, 0.5, 0.2684], ["Ga", 0.75, 0.75, 0.2684], ["As", 0.1246, 0.375, 0.2237], ["As", 0.3754, 0.125, 0.2237], ["As", 0.1246, 0.875, 0.2237], ["As", 0.3754, 0.625, 0.2237], ["As", 0.6246, 0.375, 0.2237], ["As", 0.8754, 0.125, 0.2237], ["As", 0.6246, 0.875, 0.2237], ["As", 0.8754, 0.625, 0.2237], ["Al", 0.0, 0.25, 0.1789], ["Ga", 0.25, 0.0, 0.1789], ["Al", 0.0, 0.75, 0.1789], ["Ga", 0.25, 0.5, 0.1789], ["Al", 0.5, 0.25, 0.1789], ["Ga", 0.75, 0.0, 0.1789], ["Al", 0.5, 0.75, 0.1789], ["Ga", 0.75, 0.5, 0.1789], ["As", 0.1246, 0.125, 0.1342], ["As", 0.3754, 0.375, 0.1342], ["As", 0.1246, 0.625, 0.1342], ["As", 0.3754, 0.875, 0.1342], ["As", 0.6246, 0.125, 0.1342], ["As", 0.8754, 0.375, 0.1342], ["As", 0.6246, 0.625, 0.1342], ["As", 0.8754, 0.875, 0.1342], ["Al", 0.9943, 0.9977, 0.0869], ["Ga", 0.2486, 0.2551, 0.0897], ["Al", 0.9994, 0.4983, 0.0883], ["Ga", 0.2533, 0.7479, 0.087], ["Al", 0.4928, 0.0052, 0.0885], ["Ga", 0.7558, 0.2448, 0.0873], ["Al", 0.51, 0.4952, 0.0857], ["Ga", 0.7451, 0.7508, 0.0853], ["As", 0.1067, 0.3561, 0.0463], ["As", 0.3867, 0.1459, 0.0411], ["As", 0.1196, 0.8678, 0.0394], ["As", 0.3828, 0.6199, 0.0406], ["As", 0.6442, 0.3681, 0.0374], ["As", 0.8638, 0.1119, 0.0404], ["As", 0.5997, 0.8713, 0.042], ["As", 0.878, 0.6206, 0.0379], ["Al", 0.9849, 0.2127, 0.9857], ["Ga", 0.2131, 0.0499, 0.0158], ["Al", 0.03, 0.7051, 0.9904], ["Ga", 0.2359, 0.4897, 0.0101], ["Al", 0.5483, 0.2399, 0.9841], ["Ga", 0.6939, 0.0138, 0.9957], ["Al", 0.4758, 0.7599, 0.9887], ["Ga", 0.8003, 0.4574, 0.9882], ["N", 0.9938, 0.7396, 0.8145], ["O", 0.2078, 0.8656, 0.6251], ["Nb", 0.864, 0.9859, 0.9182], ["O", 0.3902, 0.0369, 0.7575], ["Y", 0.9841, 0.5167, 0.7061], ["Nb", 0.2161, 0.4348, 0.764], ["O", 0.391, 0.5045, 0.4948], ["O", 0.0328, 0.9274, 0.9263], ["O", 0.3306, 0.0011, 0.5647], ["O", 0.3255, 0.1983, 0.4996], ["Nb", 0.9716, 0.028, 0.5567], ["Y", 0.5104, 0.6517, 0.8026], ["Nb", 0.3398, 0.3217, 0.5503], ["O", 0.3641, 0.4348, 0.6891], ["O", 0.1298, 0.6257, 0.8758], ["Y", 0.8697, 0.27, 0.8906], ["O", 0.2246, 0.4141, 0.881], ["Y", 0.1725, 0.0584, 0.9106], ["Y", 0.2217, 0.3611, 0.6501], ["Nb", 0.2584, 0.7244, 0.606], ["N", 0.1802, 0.8803, 0.7629], ["Y", 0.54, 0.3103, 0.8018], ["O", 0.9086, 0.26, 0.8193], ["Nb", 0.9982, 0.5925, 0.6069], ["Nb", 0.3564, 0.1795, 0.7312], ["Nb", 0.8657, 0.3003, 0.766], ["O", 0.9459, 0.4484, 0.8796], ["Y", 0.8671, 0.9281, 0.8162], ["N", 0.1265, 0.5847, 0.7608], ["O", 0.0084, 0.5011, 0.4942], ["N", 0.12, 0.663, 0.5704], ["O", 0.9844, 0.7149, 0.7055], ["O", 0.1649, 0.8869, 0.8657], ["Nb", 0.0862, 0.0151, 0.75], ["O", 0.5775, 0.7805, 0.5457], ["O", 0.4351, 0.9771, 0.495], ["O", 0.3241, 0.1741, 0.9234], ["O", 0.1744, 0.3576, 0.5274], ["Nb", 0.7064, 0.4959, 0.625], ["O", 0.4999, 0.6275, 0.7296], ["O", 0.3366, 0.5323, 0.8062], ["O", 0.4785, 0.9427, 0.8769], ["O", 0.7479, 0.888, 0.6353], ["Y", 0.3131, 0.9216, 0.8198], ["O", 0.4531, 0.3031, 0.8652], ["O", 0.9577, 0.1707, 0.7415], ["Y", 0.1977, 0.0657, 0.6225], ["Y", 0.0022, 0.5287, 0.8232], ["Nb", 0.2948, 0.5729, 0.8619], ["O", 0.7625, 0.8995, 0.9543], ["O", 0.066, 0.1986, 0.8804], ["O", 0.099, 0.5236, 0.6466], ["O", 0.6855, 0.292, 0.8737], ["O", 0.7092, 0.9052, 0.7817], ["Y", 0.9294, 0.8799, 0.6671], ["Nb", 0.2704, 0.0281, 0.5091], ["O", 0.0244, 0.0529, 0.8083], ["Y", 0.0778, 0.478, 0.929], ["O", 0.135, 0.5967, 0.982], ["Y", 0.7556, 0.7733, 0.5729], ["O", 0.2215, 0.8783, 0.488], ["N", 0.1234, 0.3626, 0.8036], ["O", 0.3581, 0.3189, 0.7681], ["O", 0.8305, 0.109, 0.6654], ["Nb", 0.6134, 0.9799, 0.65], ["O", 0.0698, 0.0383, 0.6884], ["O", 0.5991, 0.6139, 0.4778], ["O", 0.5094, 0.2165, 0.7166], ["O", 0.8453, 0.5399, 0.6522], ["O", 0.127, 0.6627, 0.4622], ["Y", 0.5946, 0.1205, 0.8864], ["O", 0.4802, 0.849, 0.7888], ["O", 0.7078, 0.2773, 0.7571], ["O", 0.907, 0.8772, 0.556], ["O", 0.1554, 0.1051, 0.4616], ["O", 0.7845, 0.313, 0.5013], ["O", 0.1859, 0.1506, 0.7617], ["O", 0.8158, 0.734, 0.5021], ["O", 0.5889, 0.4859, 0.8202], ["O", 0.0687, 0.2365, 0.6362], ["Nb", 0.474, 0.7897, 0.8977], ["O", 0.5994, 0.9854, 0.7095], ["O", 0.254, 0.4038, 0.9594], ["Y", 0.9964, 0.7766, 0.5061], ["O", 0.2477, 0.1075, 0.8418], ["O", 0.7085, 0.5816, 0.573], ["O", 0.9319, 0.3574, 0.9642], ["N", 0.7911, 0.0557, 0.8718], ["O", 0.6146, 0.4482, 0.6776], ["O", 0.294, 0.2382, 0.5969], ["O", 0.3368, 0.6486, 0.6509], ["Nb", 0.1164, 0.1928, 0.824], ["O", 0.1359, 0.3774, 0.7139], ["Y", 0.5996, 0.4566, 0.8919], ["O", 0.9369, 0.4719, 0.5758], ["O", 0.2835, 0.1728, 0.678], ["Y", 0.7576, 0.712, 0.9247], ["O", 0.9738, 0.6959, 0.9376], ["O", 0.5705, 0.1058, 0.8089], ["O", 0.5448, 0.5824, 0.623], ["Y", 0.5099, 0.5923, 0.5502], ["N", 0.6208, 0.1179, 0.9582], ["O", 0.8764, 0.1592, 0.5535], ["Nb", 0.3504, 0.3301, 0.9149], ["O", 0.9166, 0.7334, 0.617], ["O", 0.9818, 0.9656, 0.4916], ["O", 0.4987, 0.3451, 0.9467], ["O", 0.7421, 0.5186, 0.9372], ["O", 0.3804, 0.8165, 0.9488], ["O", 0.6079, 0.7059, 0.8698], ["O", 0.9133, 0.1355, 0.9424], ["Y", 0.9618, 0.344, 0.5284], ["Nb", 0.5689, 0.9782, 0.7708], ["Nb", 0.4909, 0.9168, 0.5621], ["Y", 0.6721, 0.2595, 0.6822], ["O", 0.4153, 0.5313, 0.8986], ["O", 0.6261, 0.1419, 0.4761], ["O", 0.7157, 0.34, 0.6091], ["O", 0.3275, 0.4769, 0.5746], ["O", 0.8776, 0.3304, 0.6952], ["O", 0.0058, 0.0036, 0.6137], ["O", 0.6139, 0.0195, 0.5563], ["O", 0.9481, 0.91, 0.7452], ["O", 0.1322, 0.0756, 0.5476], ["O", 0.6109, 0.1347, 0.6322], ["Nb", 0.9627, 0.1882, 0.6791], ["N", 0.4896, 0.9039, 0.6217], ["O", 0.5057, 0.32, 0.5468], ["O", 0.3622, 0.7352, 0.5611], ["N", 0.3649, 0.7317, 0.854], ["O", 0.577, 0.7234, 0.9488], ["O", 0.123, 0.1314, 0.9772], ["Nb", 0.4673, 0.5554, 0.6795], ["Y", 0.6687, 0.2119, 0.5514], ["Nb", 0.0375, 0.7874, 0.8855], ["O", 0.8951, 0.4645, 0.767], ["Y", 0.2038, 0.5427, 0.5193], ["Nb", 0.0635, 0.7503, 0.7609], ["N", 0.8773, 0.8317, 0.8785]]}, "structure_after_r2scan": {"lattice_angstrom": [[11.347, 0.0, 0.0], [0.0, 11.347, 0.0], [0.0, 0.0, 31.705]], "sites_fractional": [["Al", 0.0259, 0.0309, 0.4465], ["Ga", 0.2528, 0.2249, 0.4476], ["Al", 0.0301, 0.5357, 0.4436], ["Ga", 0.2297, 0.7682, 0.4397], ["Al", 0.528, 0.0293, 0.4579], ["Ga", 0.723, 0.2452, 0.4529], ["Al", 0.4914, 0.5277, 0.4551], ["Ga", 0.7203, 0.708, 0.458], ["As", 0.137, 0.3763, 0.4063], ["As", 0.3901, 0.1188, 0.403], ["As", 0.1077, 0.8869, 0.3962], ["As", 0.3754, 0.642, 0.4041], ["As", 0.6089, 0.3824, 0.4085], ["As", 0.8735, 0.14, 0.4076], ["As", 0.6296, 0.8739, 0.4132], ["As", 0.8673, 0.6236, 0.4048], ["Al", 0.0016, 0.2543, 0.3595], ["Ga", 0.255, 0.0038, 0.3569], ["Al", 0.9901, 0.7452, 0.3567], ["Ga", 0.2558, 0.5039, 0.3587], ["Al", 0.5024, 0.2537, 0.3585], ["Ga", 0.7531, 0.9984, 0.3625], ["Al", 0.5081, 0.7609, 0.3602], ["Ga", 0.7447, 0.4942, 0.3597], ["As", 0.1246, 0.125, 0.3132], ["As", 0.3754, 0.375, 0.3132], ["As", 0.1246, 0.625, 0.3132], ["As", 0.3754, 0.875, 0.3132], ["As", 0.6246, 0.125, 0.3132], ["As", 0.8754, 0.375, 0.3132], ["As", 0.6246, 0.625, 0.3132], ["As", 0.8754, 0.875, 0.3132], ["Al", 0.0, 0.0, 0.2684], ["Ga", 0.25, 0.25, 0.2684], ["Al", 0.0, 0.5, 0.2684], ["Ga", 0.25, 0.75, 0.2684], ["Al", 0.5, 0.0, 0.2684], ["Ga", 0.75, 0.25, 0.2684], ["Al", 0.5, 0.5, 0.2684], ["Ga", 0.75, 0.75, 0.2684], ["As", 0.1246, 0.375, 0.2237], ["As", 0.3754, 0.125, 0.2237], ["As", 0.1246, 0.875, 0.2237], ["As", 0.3754, 0.625, 0.2237], ["As", 0.6246, 0.375, 0.2237], ["As", 0.8754, 0.125, 0.2237], ["As", 0.6246, 0.875, 0.2237], ["As", 0.8754, 0.625, 0.2237], ["Al", 0.0, 0.25, 0.1789], ["Ga", 0.25, 0.0, 0.1789], ["Al", 0.0, 0.75, 0.1789], ["Ga", 0.25, 0.5, 0.1789], ["Al", 0.5, 0.25, 0.1789], ["Ga", 0.75, 0.0, 0.1789], ["Al", 0.5, 0.75, 0.1789], ["Ga", 0.75, 0.5, 0.1789], ["As", 0.1246, 0.125, 0.1342], ["As", 0.3754, 0.375, 0.1342], ["As", 0.1246, 0.625, 0.1342], ["As", 0.3754, 0.875, 0.1342], ["As", 0.6246, 0.125, 0.1342], ["As", 0.8754, 0.375, 0.1342], ["As", 0.6246, 0.625, 0.1342], ["As", 0.8754, 0.875, 0.1342], ["Al", 0.9955, 0.9962, 0.0871], ["Ga", 0.2499, 0.2533, 0.0901], ["Al", 0.9999, 0.4975, 0.0884], ["Ga", 0.2544, 0.7468, 0.0877], ["Al", 0.4944, 0.0042, 0.0887], ["Ga", 0.7564, 0.2442, 0.0878], ["Al", 0.5117, 0.494, 0.086], ["Ga", 0.7458, 0.75, 0.0856], ["As", 0.1063, 0.352, 0.0472], ["As", 0.3902, 0.1465, 0.0417], ["As", 0.1225, 0.8664, 0.04], ["As", 0.3832, 0.6182, 0.042], ["As", 0.6454, 0.3681, 0.0384], ["As", 0.8637, 0.1097, 0.0414], ["As", 0.6013, 0.8694, 0.0428], ["As", 0.8782, 0.6204, 0.0385], ["Al", 0.9868, 0.2109, 0.9874], ["Ga", 0.2166, 0.0495, 0.0172], ["Al", 0.0331, 0.7034, 0.9926], ["Ga", 0.2376, 0.486, 0.0121], ["Al", 0.548, 0.2376, 0.986], ["Ga", 0.6972, 0.0124, 0.9969], ["Al", 0.4782, 0.7552, 0.9906], ["Ga", 0.8043, 0.455, 0.9895], ["N", 0.9974, 0.7359, 0.8178], ["O", 0.2017, 0.8482, 0.6286], ["Nb", 0.8675, 0.9837, 0.9194], ["O", 0.3896, 0.0306, 0.7585], ["Y", 0.9905, 0.5111, 0.7069], ["Nb", 0.2212, 0.4326, 0.7659], ["O", 0.3959, 0.5019, 0.4984], ["O", 0.0358, 0.9263, 0.9272], ["O", 0.3294, 0.9844, 0.5671], ["O", 0.3302, 0.1838, 0.5023], ["Nb", 0.9751, 0.0217, 0.5582], ["Y", 0.5124, 0.6458, 0.8021], ["Nb", 0.3405, 0.3092, 0.5521], ["O", 0.381, 0.4106, 0.6855], ["O", 0.135, 0.6233, 0.8781], ["Y", 0.873, 0.2652, 0.891], ["O", 0.2283, 0.4126, 0.8832], ["Y", 0.1767, 0.0568, 0.9119], ["Y", 0.2274, 0.3558, 0.6484], ["Nb", 0.2566, 0.709, 0.608], ["N", 0.1837, 0.8742, 0.7663], ["Y", 0.5425, 0.3069, 0.8027], ["O", 0.9183, 0.2549, 0.8193], ["Nb", 0.0003, 0.5768, 0.6063], ["Nb", 0.3589, 0.1746, 0.7324], ["Nb", 0.8724, 0.2937, 0.7656], ["O", 0.9515, 0.4438, 0.8813], ["Y", 0.8694, 0.9252, 0.8178], ["N", 0.1313, 0.5825, 0.7643], ["O", 0.0086, 0.4877, 0.4942], ["N", 0.1234, 0.649, 0.5711], ["O", 0.9846, 0.7079, 0.709], ["O", 0.1711, 0.8828, 0.8682], ["Nb", 0.0895, 0.0082, 0.7518], ["O", 0.5826, 0.7722, 0.5486], ["O", 0.4348, 0.9656, 0.4969], ["O", 0.3273, 0.1731, 0.9264], ["O", 0.1791, 0.3427, 0.5249], ["Nb", 0.7129, 0.4856, 0.6255], ["O", 0.4966, 0.6097, 0.7305], ["O", 0.3425, 0.5263, 0.8076], ["O", 0.4876, 0.9363, 0.8807], ["O", 0.7565, 0.8814, 0.6351], ["Y", 0.3187, 0.9177, 0.8215], ["O", 0.4567, 0.3019, 0.8671], ["O", 0.9613, 0.1593, 0.7419], ["Y", 0.2004, 0.0532, 0.6248], ["Y", 0.0041, 0.5222, 0.8241], ["Nb", 0.2989, 0.57, 0.8631], ["O", 0.7682, 0.8983, 0.9569], ["O", 0.0705, 0.1963, 0.8817], ["O", 0.1036, 0.5201, 0.6474], ["O", 0.6886, 0.2902, 0.8754], ["O", 0.7106, 0.9092, 0.7834], ["Y", 0.9362, 0.8653, 0.6656], ["Nb", 0.2728, 0.0173, 0.511], ["O", 0.0289, 0.0474, 0.8103], ["Y", 0.0826, 0.4771, 0.9305], ["O", 0.1355, 0.5928, 0.9852], ["Y", 0.7652, 0.7685, 0.5725], ["O", 0.2151, 0.8691, 0.4904], ["N", 0.1293, 0.3594, 0.8058], ["O", 0.3603, 0.3143, 0.7694], ["O", 0.8232, 0.1029, 0.6678], ["Nb", 0.6213, 0.9763, 0.6493], ["O", 0.0728, 0.0274, 0.69], ["O", 0.6026, 0.6093, 0.4799], ["O", 0.5173, 0.2075, 0.723], ["O", 0.8531, 0.526, 0.6529], ["O", 0.1274, 0.6527, 0.4636], ["Y", 0.5974, 0.1181, 0.8878], ["O", 0.4863, 0.8462, 0.7897], ["O", 0.7141, 0.272, 0.76], ["O", 0.9292, 0.8631, 0.559], ["O", 0.1555, 0.0993, 0.4647], ["O", 0.7819, 0.303, 0.5032], ["O", 0.1891, 0.1452, 0.7633], ["O", 0.8185, 0.7383, 0.5029], ["O", 0.5919, 0.4832, 0.822], ["O", 0.0742, 0.2289, 0.6395], ["Nb", 0.4794, 0.7822, 0.8995], ["O", 0.6045, 0.9791, 0.7087], ["O", 0.2578, 0.4017, 0.9616], ["Y", 0.0018, 0.7807, 0.5029], ["O", 0.2509, 0.1031, 0.8439], ["O", 0.7184, 0.5773, 0.5746], ["O", 0.9348, 0.3564, 0.9668], ["N", 0.7952, 0.0553, 0.8733], ["O", 0.6267, 0.4433, 0.6791], ["O", 0.2951, 0.2219, 0.5977], ["O", 0.3373, 0.6313, 0.6528], ["Nb", 0.1196, 0.1894, 0.8251], ["O", 0.1482, 0.3793, 0.7145], ["Y", 0.6028, 0.4554, 0.8932], ["O", 0.9453, 0.4487, 0.5773], ["O", 0.2889, 0.1631, 0.6793], ["Y", 0.761, 0.7097, 0.9267], ["O", 0.98, 0.6952, 0.9394], ["O", 0.5676, 0.1017, 0.8106], ["O", 0.5492, 0.5693, 0.6229], ["Y", 0.5189, 0.5884, 0.5506], ["N", 0.622, 0.1168, 0.9602], ["O", 0.8755, 0.1495, 0.5564], ["Nb", 0.354, 0.3287, 0.9166], ["O", 0.9196, 0.718, 0.6186], ["O", 0.9745, 0.9708, 0.4934], ["O", 0.5011, 0.3448, 0.949], ["O", 0.7448, 0.5159, 0.939], ["O", 0.3835, 0.8068, 0.9499], ["O", 0.6144, 0.6976, 0.8733], ["O", 0.9151, 0.1344, 0.944], ["Y", 0.9631, 0.3299, 0.5263], ["Nb", 0.57, 0.9781, 0.7703], ["Nb", 0.4909, 0.9046, 0.5663], ["Y", 0.6732, 0.2528, 0.6842], ["O", 0.4175, 0.5301, 0.9011], ["O", 0.6238, 0.1338, 0.4792], ["O", 0.7177, 0.3305, 0.6097], ["O", 0.3142, 0.458, 0.5791], ["O", 0.8868, 0.3199, 0.6973], ["O", 0.0038, 0.0044, 0.6168], ["O", 0.6159, 0.0083, 0.5621], ["O", 0.9535, 0.9034, 0.7489], ["O", 0.1348, 0.0664, 0.5506], ["O", 0.6033, 0.133, 0.6352], ["Nb", 0.9633, 0.1733, 0.6791], ["N", 0.493, 0.8944, 0.6255], ["O", 0.5058, 0.3118, 0.5499], ["O", 0.3681, 0.7277, 0.5661], ["N", 0.3692, 0.7273, 0.8553], ["O", 0.5829, 0.7209, 0.952], ["O", 0.1242, 0.1288, 0.9793], ["Nb", 0.4709, 0.5421, 0.6787], ["Y", 0.6688, 0.2021, 0.5519], ["Nb", 0.0414, 0.785, 0.8867], ["O", 0.9001, 0.4589, 0.7678], ["Y", 0.2027, 0.5291, 0.5189], ["Nb", 0.0662, 0.7461, 0.7636], ["N", 0.8793, 0.8297, 0.8808]]}, "definitions": "The barrier for holes is the channel's valence edge less the insulator's, and that for electrons is the insulator's conduction edge less the channel's. By our own rule, the glass's valence edge passes over one filled level for every 20 anions, which in oxides usually puts it 0.2 to 0.7 eV under the highest, and with nitrogen can put it further. Its conduction edge passes over up to as many empty levels that are spread over fewer than ten atoms.", "run_times": ["r²SCAN and HSE06 on the channel's crystal in our DFT code (8 atoms): 41 s on 16 vCPUs (AMD EPYC).", "melt, quench and vibrations of the glass with PET-MAD, 6 runs (99 atoms): 1,656 to 3,267 s each on 4 vCPUs (AMD EPYC).", "r²SCAN relaxation of the glass in our DFT code, 6 runs (99 atoms): 288 to 817 s each on 16 vCPUs (AMD EPYC, Intel Xeon).", "levels of the glass in our DFT code, once with HSE06 and twice with dielectric-dependent PBE0, 6 runs (99 atoms): 209 to 540 s each on 16 vCPUs (AMD EPYC, Intel Xeon).", "melt and quench of the insulator on the channel with PET-MAD, 10 runs (227 atoms): 966 to 1,343 s each on 16 vCPUs (AMD EPYC).", "r²SCAN relaxation of the stack in our DFT code, 10 runs (227 atoms): 185 to 435 s each on 16 vCPUs (AMD EPYC, Intel Xeon)."]}